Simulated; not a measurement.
{"formula": "Cu5RhBr12", "space_group": "C2/m", "property": "electric field gradients and quadrupole couplings", "method": {"name": "r²SCAN+U+rVV10 (U = 3 eV on Cu)", "program": "dft", "known_error": "In our tests on 74 crystals, none a known magnet or with a U, 83 quadrupole couplings lay typically 10% from the measured ones, but small ones can be far off, and in four salts with nearly degenerate d orbitals Fe's Mössbauer splittings were mostly 1.6 to 3 times too large."}, "notes": ["The gradients are for atoms at rest. Vzz is the tensor's principal value of largest size. A coupling is the size of eQVzz/h, for the isotope's tabulated quadrupole moment Q (Stone, IAEA, INDC(NDS)-0833, 2021). A site's number counts its element's sites in the structure's order.", "The gradients are those of the magnetic state, whose order, uneven filling of the orbitals or slight distortion can give a site a gradient or an asymmetry that the structure's symmetry forbids. Where it makes a site's atoms differ, the largest is given. An NQR line leaves out the hyperfine field of that order, which would split it.", "The remaining notes are on the crystal's structure and ground state.", "r²SCAN+U+rVV10 can choose the wrong magnetic order, or give one to a crystal that really has none."], "caution": "Some of these results are doubtful; see the notes after them.", "values": {"sites": {"Cu1": {"Vzz_1e21_V_per_m2": -11.5, "asymmetry": 0.05, "Vzz_axis": "at 90° to its shortest bond (to Br)", "isotope": "63Cu", "quadrupole_coupling_size_MHz": 61.0, "highest_NQR_line_MHz": 30.5}, "Cu2": {"Vzz_1e21_V_per_m2": -11.0, "asymmetry": 0.05, "Vzz_axis": "at 90° to its shortest bond (to Br)", "isotope": "63Cu", "quadrupole_coupling_size_MHz": 58.6, "highest_NQR_line_MHz": 29.3}, "Cu3": {"Vzz_1e21_V_per_m2": -5.46, "asymmetry": 0.02, "Vzz_axis": "at 88° to its shortest bond (to Br)", "isotope": "63Cu", "quadrupole_coupling_size_MHz": 29.1, "highest_NQR_line_MHz": 14.5}, "Rh": {"Vzz_1e21_V_per_m2": 3.67, "asymmetry": 0.36}, "Br1": {"Vzz_1e21_V_per_m2": 25.0, "asymmetry": 0.39, "isotope": "79Br", "quadrupole_coupling_size_MHz": 187, "highest_NQR_line_MHz": 95.8}, "Br2": {"Vzz_1e21_V_per_m2": -23.1, "asymmetry": 0.22, "isotope": "79Br", "quadrupole_coupling_size_MHz": 172, "highest_NQR_line_MHz": 86.8}, "Br3": {"Vzz_1e21_V_per_m2": 27.7, "asymmetry": 0.86, "isotope": "79Br", "quadrupole_coupling_size_MHz": 207, "highest_NQR_line_MHz": 116}, "Br4": {"Vzz_1e21_V_per_m2": -22.8, "asymmetry": 0.2, "isotope": "79Br", "quadrupole_coupling_size_MHz": 170, "highest_NQR_line_MHz": 85.7}}}, "structure": {"cell": {"a": 6.77, "b": 10.673, "c": 12.433, "beta": 102.7}, "sites": [["Cu", "2a", 0, 0, 0], ["Cu", "4g", 0, 0.3331, 0], ["Cu", "4h", 0, 0.1698, 0.5], ["Rh", "2d", 0, 0.5, 0.5], ["Br", "4i", 0.1403, 0, 0.3943], ["Br", "4i", 0.3309, 0, 0.8793], ["Br", "8j", 0.0879, 0.3356, 0.3777], ["Br", "8j", 0.1672, 0.1667, 0.1213]], "relaxed_in": "r²SCAN+U+rVV10 (U = 3 eV on Cu)", "starting_structure": "a calculated one from the Alexandria database"}, "ground_state": {"method": "r²SCAN+U+rVV10", "program": "dft", "energy_above_hull_meV_per_atom": 15, "magnetic_order": "ferromagnetic", "kind_of_order_is_decided_in_this_method": false}, "notes_on_the_results": {"notes": ["By Löwdin's projections, Cu1's d orbitals hold 9.54 electrons, and dxy + dx²−y² − (dxz + dyz)/2 − dz² is −0.43, with z along the axis of Vzz; Cu2's d orbitals hold 9.54 electrons, and dxy + dx²−y² − (dxz + dyz)/2 − dz² is −0.42, with z along the axis of Vzz; Cu3's d orbitals hold 9.72 electrons, and dxy + dx²−y² − (dxz + dyz)/2 − dz² is −0.25, with z along the axis of Vzz. These counts move charge from anions to cations, so they compare only between sites with like neighbours, and to about 0.03 electron. A positive imbalance makes Vzz more positive, but uneven p orbitals, which aren't counted, often outweigh it.", "At Rh, Br1, Br2, Br3 and Br4, a coarser mesh of k-points may change the gradient by up to a quarter, or by 0.04 × 10²¹ V/m² where it is small.", "Where the asymmetry is near 1, Vzz's sign and axis say little.", "The remaining notes are on the crystal's structure and ground state.", "The crystal's relaxation moved far from the starting structure.", "The magnetic order is undecided, since the lowest states are too close to rank with confidence.", "The electrons with a U may settle in several states, and this is the lowest that a search found in this cell.", "The crystal comes out as a metal with its U, which suits insulators: a U favours moments, and an order of charges or orbitals that would open a gap can be missed."]}, "run_times": {"this_property": ["r²SCAN+U+rVV10 single point with electric field gradients, 2 runs (18 atoms, spin-polarised): 2.5 min (216 k-points) and 6.4 min (500 k-points) on 16 vCPUs (Intel Xeon).", "r²SCAN+U+rVV10 single point (18 atoms, 256 k-points, spin-polarised): 4.5 min on 16 vCPUs (Intel Xeon).", "Together these used 3.6 vCPU-hours."]}}